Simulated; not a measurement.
{"material": "amorphous Ti₀.₉Y₀.₁O₁.₁₉N₀.₅₁ on SiGe₃", "family": "amorphous insulators on silicon, germanium and other cubic channels", "design": {"channel": "SiGe3", "host": "Ti", "guest": "Y", "share": 0.1, "nitrogen": 0.3}, "what": "one periodic stack of amorphous Ti₀.₉Y₀.₁O₁.₁₉N₀.₅₁ and SiGe₃(001), with two interfaces", "formula": "Ti44Y5Ge64N29O68Si24", "method": "A stack is periodic, with two abrupt interfaces on SiGe₃(001), and has no native oxide, interlayer, hydrogen or fixed charge. The insulator has just enough extra anions to take the electrons of the faces' cut bonds. The channel is an unstrained, ordered cell of eight atoms, and not a random alloy. The insulator was melted and quenched between the faces by the learned potential PET-MAD, with every mass set to 25 u, under restraints that keep the channel whole, its back bonds free of anions, the anions apart and the film unpolarised. Then r²SCAN relaxed it for up to about eight steps at one k-point, with the channel's inner planes held, and lined up the two sides by the potentials at their atoms. The insulator's edges are medians over 6 cells of the glass alone, which PET-MAD quenched and r²SCAN relaxed. They are from PBE0 with 1/ε∞ of exact exchange, in one snapshot of PET-MAD's zero-point and 300 K vibrations. The channel's edges are HSE06's at r²SCAN's lattice, with the valence edge raised as spin–orbit coupling raises r²SCAN's. The code is our DFT code, but for the channel's lattice and spin–orbit shift and the glass's ε∞, which are VASP's.", "check_against_measurements": {"summary": "This method failed its check, against internal photoemission from one group on 12 channels and photoemission from seven groups on silicon. Between channels, a change in the insulator's conduction edge over the channel's valence edge was 0.68 eV off (root mean square), where 0.5 was allowed and predicting no change gives 0.70. A change of insulator was 0.69 eV off for electrons, against 0.64, and 0.87 for holes, against 0.92. Without silica, both were about twice as far off as predicting no change. Against internal photoemission, the conduction edges of insulators other than silica lay 0.5 eV too low on silicon, on average, and 0.5 eV too high on germanium. Barriers for holes were 0.7 eV too high on average, and Al₂O₃'s and HfO₂'s on silicon 0.9 to 2.3 eV too high. Nine of the alloy channels weren't compared, SiGe among them. The channel's gap, which the barrier for electrons subtracts, is unchecked, as are the density, the permittivity and the bonds.", "properties": {}}, "caveats": ["The potential feels no long-range field, and it sets where the ions near the interface end up, and so the interface's dipole. Melting eight pairs again in r²SCAN moved their mean barriers by up to 0.7 eV, and the standard errors leave that out.", "A stack has a gap if r²SCAN gives it over 0.3 eV at its one k-point. The others are averaged in, and the mean is unsound if they are the majority.", "By our own rule, a cell is partly crystallised if its cations' strongest Bragg peak is over half a perfect crystal's. Glassy ones have 0.15 to 0.4 of it, and some lie between.", "The hybrid's gaps of these glasses can miss those of real films by about 2 eV either way. Silica's is 9.9 eV against a measured 8.9 (Afanas'ev and Stesmans, 2000)."], "this_stack": {"electron_barrier_ev": -0.155, "hole_barrier_ev": 2.466, "r2scan_gap_at_one_k_point_ev": 0.435}, "mean_of_all_stacks": {"electron_barrier_ev": 0.331, "hole_barrier_ev": 1.98, "percent_with_a_gap": 70.0}, "partly_crystallised": false, "strongest_bragg_peak_of_the_cations": 0.195, "mean_atom_of_the_channel_faces": {"bonds_to_insulator_anions": 1.938, "bonds_to_insulator_cations": 0.125, "bonds_along_the_face": 0.0, "share_with_under_four_bonds": 0.062}, "largest_force_left_ev_angstrom": 0.064, "quench_ps": 13.8, "structure_from_learned_potential": {"lattice_angstrom": [[11.229, 0.0, 0.0], [0.0, 11.229, 0.0], [0.0, 0.0, 31.739]], "sites_fractional": [["Ge", 0.0339, 0.0552, 0.4488], ["Ge", 0.2439, 0.2634, 0.4374], ["Ge", 0.975, 0.4691, 0.4335], ["Ge", 0.221, 0.7601, 0.4441], ["Ge", 0.5623, 0.0568, 0.4507], ["Ge", 0.7505, 0.2545, 0.4331], ["Ge", 0.4713, 0.444, 0.4566], ["Ge", 0.7632, 0.7502, 0.4332], ["Ge", 0.3816, 0.121, 0.4034], ["Ge", 0.3747, 0.6207, 0.4102], ["Ge", 0.8789, 0.1196, 0.3953], ["Ge", 0.8751, 0.6186, 0.3899], ["Si", 0.1283, 0.3807, 0.3899], ["Si", 0.1263, 0.9011, 0.3998], ["Si", 0.6147, 0.3803, 0.3974], ["Si", 0.6307, 0.8934, 0.4005], ["Si", 0.2574, 0.0042, 0.3551], ["Si", 0.2565, 0.5092, 0.3548], ["Si", 0.752, 0.9977, 0.3532], ["Si", 0.7413, 0.4956, 0.3524], ["Ge", 0.0016, 0.2497, 0.352], ["Ge", 0.0079, 0.7591, 0.3548], ["Ge", 0.4968, 0.2491, 0.355], ["Ge", 0.4993, 0.7547, 0.3602], ["Ge", 0.1264, 0.1236, 0.3096], ["Ge", 0.3736, 0.3764, 0.3096], ["Ge", 0.1264, 0.6236, 0.3096], ["Ge", 0.3736, 0.8764, 0.3096], ["Ge", 0.6264, 0.1236, 0.3096], ["Ge", 0.8736, 0.3764, 0.3096], ["Ge", 0.6264, 0.6236, 0.3096], ["Ge", 0.8736, 0.8764, 0.3096], ["Ge", 0.0014, 0.9986, 0.2644], ["Ge", 0.2486, 0.2514, 0.2644], ["Ge", 0.0014, 0.4986, 0.2644], ["Ge", 0.2486, 0.7514, 0.2644], ["Ge", 0.5014, 0.9986, 0.2644], ["Ge", 0.7486, 0.2514, 0.2644], ["Ge", 0.5014, 0.4986, 0.2644], ["Ge", 0.7486, 0.7514, 0.2644], ["Ge", 0.3736, 0.1236, 0.2201], ["Ge", 0.3736, 0.6236, 0.2201], ["Ge", 0.8736, 0.1236, 0.2201], ["Ge", 0.8736, 0.6236, 0.2201], ["Si", 0.1264, 0.3764, 0.2201], ["Si", 0.1264, 0.8764, 0.2201], ["Si", 0.6264, 0.3764, 0.2201], ["Si", 0.6264, 0.8764, 0.2201], ["Si", 0.2486, 0.9986, 0.1769], ["Si", 0.2486, 0.4986, 0.1769], ["Si", 0.7486, 0.9986, 0.1769], ["Si", 0.7486, 0.4986, 0.1769], ["Ge", 0.0014, 0.2514, 0.1769], ["Ge", 0.0014, 0.7514, 0.1769], ["Ge", 0.5014, 0.2514, 0.1769], ["Ge", 0.5014, 0.7514, 0.1769], ["Ge", 0.1264, 0.1236, 0.1327], ["Ge", 0.3736, 0.3764, 0.1327], ["Ge", 0.1264, 0.6236, 0.1327], ["Ge", 0.3736, 0.8764, 0.1327], ["Ge", 0.6264, 0.1236, 0.1327], ["Ge", 0.8736, 0.3764, 0.1327], ["Ge", 0.6264, 0.6236, 0.1327], ["Ge", 0.8736, 0.8764, 0.1327], ["Ge", 0.004, 0.9974, 0.0892], ["Ge", 0.2451, 0.2577, 0.0864], ["Ge", 0.9998, 0.5014, 0.0852], ["Ge", 0.2477, 0.7541, 0.0842], ["Ge", 0.4974, 0.0016, 0.0853], ["Ge", 0.7444, 0.2548, 0.0857], ["Ge", 0.4992, 0.5001, 0.086], ["Ge", 0.7476, 0.7474, 0.0877], ["Ge", 0.3655, 0.1301, 0.0415], ["Ge", 0.3708, 0.6216, 0.04], ["Ge", 0.8708, 0.1159, 0.0477], ["Ge", 0.8573, 0.6111, 0.0407], ["Si", 0.1277, 0.3845, 0.0395], ["Si", 0.1275, 0.8897, 0.0406], ["Si", 0.6243, 0.3827, 0.0394], ["Si", 0.6245, 0.8713, 0.0446], ["Si", 0.2257, 0.0388, 0.994], ["Si", 0.2677, 0.4884, 0.9917], ["Si", 0.7654, 0.9772, 0.0046], ["Si", 0.7174, 0.5125, 0.9887], ["Ge", 0.0125, 0.2257, 0.0054], ["Ge", 0.9645, 0.777, 0.0079], ["Ge", 0.4741, 0.277, 0.9969], ["Ge", 0.5308, 0.7201, 0.9992], ["Ti", 0.0765, 0.7221, 0.8262], ["N", 0.7466, 0.9407, 0.8894], ["O", 0.4609, 0.7886, 0.9537], ["O", 0.0949, 0.7644, 0.7199], ["Y", 0.7222, 0.2815, 0.551], ["Ti", 0.9399, 0.8604, 0.6836], ["O", 0.2452, 0.6056, 0.6732], ["N", 0.1054, 0.8944, 0.8128], ["Ti", 0.4945, 0.52, 0.561], ["O", 0.7021, 0.3943, 0.6789], ["Ti", 0.7814, 0.794, 0.7641], ["O", 0.3494, 0.5429, 0.8642], ["Ti", 0.3878, 0.8831, 0.9196], ["O", 0.4586, 0.5814, 0.6196], ["O", 0.3511, 0.7711, 0.5773], ["O", 0.065, 0.0693, 0.8884], ["O", 0.3077, 0.983, 0.9573], ["O", 0.0049, 0.7935, 0.8784], ["O", 0.5281, 0.9325, 0.5888], ["N", 0.8807, 0.3409, 0.4511], ["Ti", 0.9813, 0.8176, 0.5086], ["Ti", 0.2255, 0.4785, 0.8941], ["Ti", 0.5577, 0.4559, 0.6501], ["Ti", 0.1212, 0.6961, 0.9212], ["O", 0.596, 0.0587, 0.8157], ["O", 0.9691, 0.7525, 0.6404], ["O", 0.9021, 0.1088, 0.8208], ["N", 0.1576, 0.7696, 0.4958], ["O", 0.8867, 0.8036, 0.4622], ["O", 0.5624, 0.4597, 0.5067], ["O", 0.7327, 0.622, 0.7752], ["O", 0.7876, 0.6593, 0.8613], ["O", 0.7781, 0.7532, 0.7046], ["N", 0.1962, 0.3093, 0.8973], ["O", 0.2673, 0.1689, 0.5999], ["Ti", 0.026, 0.275, 0.6032], ["O", 0.4983, 0.0018, 0.9], ["O", 0.9431, 0.3011, 0.879], ["Ti", 0.7066, 0.2688, 0.727], ["O", 0.7092, 0.7675, 0.614], ["Ti", 0.9152, 0.0329, 0.5497], ["O", 0.7492, 0.4135, 0.8399], ["N", 0.865, 0.3023, 0.6095], ["N", 0.0916, 0.1992, 0.6606], ["N", 0.5636, 0.1847, 0.7343], ["O", 0.1574, 0.4873, 0.7377], ["Ti", 0.2025, 0.6548, 0.7294], ["N", 0.7133, 0.1887, 0.8815], ["N", 0.115, 0.1952, 0.4685], ["O", 0.9728, 0.4507, 0.6738], ["O", 0.2882, 0.2892, 0.7049], ["Ti", 0.4101, 0.6657, 0.6749], ["N", 0.3773, 0.0419, 0.71], ["O", 0.7636, 0.248, 0.7809], ["N", 0.6576, 0.1749, 0.4717], ["O", 0.6959, 0.0513, 0.9688], ["O", 0.8368, 0.8853, 0.8178], ["Ti", 0.9756, 0.9847, 0.7905], ["O", 0.6863, 0.6473, 0.4664], ["O", 0.2739, 0.9557, 0.6394], ["O", 0.5336, 0.1846, 0.5633], ["N", 0.3371, 0.3602, 0.4715], ["Ti", 0.1493, 0.3495, 0.6853], ["N", 0.0379, 0.4852, 0.4868], ["N", 0.4961, 0.7968, 0.6535], ["O", 0.0451, 0.9853, 0.6743], ["Y", 0.5926, 0.2757, 0.8186], ["O", 0.6063, 0.4041, 0.7627], ["Ti", 0.508, 0.7663, 0.5933], ["Ti", 0.6154, 0.1006, 0.9226], ["Ti", 0.2713, 0.2234, 0.8509], ["O", 0.8874, 0.5598, 0.6054], ["O", 0.8873, 0.1958, 0.5231], ["Ti", 0.8413, 0.432, 0.6428], ["O", 0.3668, 0.3872, 0.9779], ["N", 0.2136, 0.5582, 0.9465], ["O", 0.2209, 0.6775, 0.7965], ["Ti", 0.5847, 0.0332, 0.5491], ["Y", 0.0812, 0.5854, 0.6338], ["N", 0.2893, 0.0483, 0.8534], ["Ti", 0.0682, 0.208, 0.9193], ["Ti", 0.5378, 0.006, 0.7505], ["N", 0.5247, 0.5671, 0.6988], ["O", 0.0101, 0.7128, 0.9591], ["O", 0.6496, 0.8692, 0.7646], ["O", 0.2144, 0.8292, 0.9076], ["Y", 0.2333, 0.4173, 0.5312], ["O", 0.3853, 0.376, 0.5713], ["N", 0.9307, 0.2507, 0.9554], ["O", 0.1138, 0.595, 0.8717], ["O", 0.0718, 0.0608, 0.7519], ["Ti", 0.8207, 0.3044, 0.9184], ["Ti", 0.708, 0.5855, 0.5178], ["O", 0.7429, 0.0551, 0.5567], ["O", 0.0348, 0.0984, 0.5882], ["Ti", 0.8709, 0.2991, 0.8247], ["Ti", 0.4116, 0.2386, 0.6004], ["Ti", 0.3695, 0.6717, 0.8296], ["O", 0.8056, 0.4497, 0.5286], ["N", 0.4046, 0.8128, 0.8586], ["Ti", 0.0902, 0.3813, 0.7747], ["N", 0.4127, 0.9405, 0.7809], ["O", 0.8602, 0.6682, 0.5342], ["Ti", 0.8373, 0.8143, 0.8717], ["Ti", 0.9898, 0.2933, 0.4962], ["O", 0.8631, 0.8849, 0.9852], ["O", 0.6209, 0.4298, 0.5952], ["N", 0.6327, 0.6237, 0.9745], ["O", 0.0424, 0.2848, 0.7321], ["Ti", 0.1543, 0.0659, 0.6295], ["N", 0.9494, 0.4284, 0.8023], ["O", 0.3361, 0.7511, 0.7229], ["O", 0.18, 0.2869, 0.8078], ["N", 0.9905, 0.985, 0.499], ["O", 0.4719, 0.1235, 0.6435], ["Ti", 0.4396, 0.9686, 0.837], ["O", 0.1515, 0.3947, 0.6292], ["N", 0.5896, 0.6561, 0.5528], ["O", 0.4788, 0.618, 0.7921], ["N", 0.1277, 0.1402, 0.9742], ["O", 0.9501, 0.6747, 0.799], ["O", 0.8162, 0.9341, 0.6586], ["N", 0.9253, 0.8684, 0.564], ["O", 0.4161, 0.2747, 0.8417], ["Ti", 0.9935, 0.1386, 0.7051], ["Ti", 0.1604, 0.954, 0.868], ["N", 0.1192, 0.6031, 0.5641], ["Ti", 0.4315, 0.9679, 0.6588], ["O", 0.4558, 0.3351, 0.6521], ["Ti", 0.6826, 0.8408, 0.6687], ["Ti", 0.823, 0.5544, 0.819], ["Ti", 0.7494, 0.044, 0.8456], ["O", 0.7672, 0.4347, 0.9486], ["Y", 0.2393, 0.9275, 0.746], ["Ti", 0.8581, 0.7362, 0.5931], ["Ti", 0.9726, 0.517, 0.5396], ["Ti", 0.4272, 0.1982, 0.697], ["O", 0.8356, 0.1782, 0.7047], ["O", 0.5926, 0.961, 0.6934], ["O", 0.5229, 0.9822, 0.4988], ["N", 0.0477, 0.3577, 0.5521], ["O", 0.3496, 0.5764, 0.5281], ["O", 0.5306, 0.2186, 0.9485], ["Ti", 0.2429, 0.6942, 0.5427], ["O", 0.9027, 0.9047, 0.7436], ["Ti", 0.5821, 0.5571, 0.7544]]}, "structure_after_r2scan": {"lattice_angstrom": [[11.229, 0.0, 0.0], [0.0, 11.229, 0.0], [0.0, 0.0, 31.739]], "sites_fractional": [["Ge", 0.0358, 0.0468, 0.4489], ["Ge", 0.2413, 0.2574, 0.4361], ["Ge", 0.9691, 0.4628, 0.4347], ["Ge", 0.2202, 0.7507, 0.443], ["Ge", 0.5578, 0.0537, 0.4482], ["Ge", 0.7505, 0.2479, 0.4302], ["Ge", 0.4717, 0.4309, 0.4554], ["Ge", 0.7607, 0.7443, 0.4341], ["Ge", 0.3791, 0.1185, 0.4024], ["Ge", 0.3774, 0.6137, 0.4102], ["Ge", 0.8809, 0.1125, 0.3959], ["Ge", 0.8735, 0.6153, 0.391], ["Si", 0.1245, 0.3793, 0.391], ["Si", 0.128, 0.8968, 0.3996], ["Si", 0.6158, 0.3756, 0.3964], ["Si", 0.6332, 0.8913, 0.4013], ["Si", 0.2564, 0.0021, 0.3541], ["Si", 0.2534, 0.5059, 0.3548], ["Si", 0.7525, 0.9956, 0.3529], ["Si", 0.7405, 0.4953, 0.352], ["Ge", 0.0002, 0.2478, 0.3522], ["Ge", 0.0055, 0.7565, 0.3548], ["Ge", 0.4951, 0.2476, 0.3541], ["Ge", 0.4997, 0.7535, 0.3601], ["Ge", 0.1264, 0.1236, 0.3096], ["Ge", 0.3736, 0.3764, 0.3096], ["Ge", 0.1264, 0.6236, 0.3096], ["Ge", 0.3736, 0.8764, 0.3096], ["Ge", 0.6264, 0.1236, 0.3096], ["Ge", 0.8736, 0.3764, 0.3096], ["Ge", 0.6264, 0.6236, 0.3096], ["Ge", 0.8736, 0.8764, 0.3096], ["Ge", 0.0014, 0.9986, 0.2644], ["Ge", 0.2486, 0.2514, 0.2644], ["Ge", 0.0014, 0.4986, 0.2644], ["Ge", 0.2486, 0.7514, 0.2644], ["Ge", 0.5014, 0.9986, 0.2644], ["Ge", 0.7486, 0.2514, 0.2644], ["Ge", 0.5014, 0.4986, 0.2644], ["Ge", 0.7486, 0.7514, 0.2644], ["Ge", 0.3736, 0.1236, 0.2201], ["Ge", 0.3736, 0.6236, 0.2201], ["Ge", 0.8736, 0.1236, 0.2201], ["Ge", 0.8736, 0.6236, 0.2201], ["Si", 0.1264, 0.3764, 0.2201], ["Si", 0.1264, 0.8764, 0.2201], ["Si", 0.6264, 0.3764, 0.2201], ["Si", 0.6264, 0.8764, 0.2201], ["Si", 0.2486, 0.9986, 0.1769], ["Si", 0.2486, 0.4986, 0.1769], ["Si", 0.7486, 0.9986, 0.1769], ["Si", 0.7486, 0.4986, 0.1769], ["Ge", 0.0014, 0.2514, 0.1769], ["Ge", 0.0014, 0.7514, 0.1769], ["Ge", 0.5014, 0.2514, 0.1769], ["Ge", 0.5014, 0.7514, 0.1769], ["Ge", 0.1264, 0.1236, 0.1327], ["Ge", 0.3736, 0.3764, 0.1327], ["Ge", 0.1264, 0.6236, 0.1327], ["Ge", 0.3736, 0.8764, 0.1327], ["Ge", 0.6264, 0.1236, 0.1327], ["Ge", 0.8736, 0.3764, 0.1327], ["Ge", 0.6264, 0.6236, 0.1327], ["Ge", 0.8736, 0.8764, 0.1327], ["Ge", 0.0038, 0.9973, 0.0898], ["Ge", 0.2467, 0.2554, 0.0868], ["Ge", 0.0, 0.5014, 0.0862], ["Ge", 0.2482, 0.7537, 0.0852], ["Ge", 0.4987, 0.0001, 0.0861], ["Ge", 0.7449, 0.2539, 0.087], ["Ge", 0.4995, 0.4996, 0.0867], ["Ge", 0.7493, 0.7456, 0.0881], ["Ge", 0.3673, 0.1261, 0.0414], ["Ge", 0.3713, 0.622, 0.0408], ["Ge", 0.8692, 0.1152, 0.0482], ["Ge", 0.86, 0.6097, 0.0405], ["Si", 0.1268, 0.3835, 0.0408], ["Si", 0.1291, 0.889, 0.0414], ["Si", 0.627, 0.382, 0.0408], ["Si", 0.6253, 0.8696, 0.0452], ["Si", 0.2246, 0.0363, 0.9951], ["Si", 0.269, 0.4839, 0.9946], ["Si", 0.7677, 0.973, 0.0058], ["Si", 0.7182, 0.5108, 0.9901], ["Ge", 0.0131, 0.2256, 0.0078], ["Ge", 0.9689, 0.7756, 0.0099], ["Ge", 0.4759, 0.2777, 0.0003], ["Ge", 0.5338, 0.717, 0.0017], ["Ti", 0.089, 0.7093, 0.8284], ["N", 0.7563, 0.9208, 0.8887], ["O", 0.4574, 0.7893, 0.9576], ["O", 0.1163, 0.7558, 0.728], ["Y", 0.6982, 0.2707, 0.5336], ["Ti", 0.9202, 0.8601, 0.6811], ["O", 0.25, 0.5839, 0.6778], ["N", 0.1046, 0.8867, 0.8153], ["Ti", 0.4916, 0.4988, 0.5608], ["O", 0.711, 0.384, 0.6798], ["Ti", 0.7809, 0.7836, 0.7631], ["O", 0.3598, 0.5366, 0.8664], ["Ti", 0.3892, 0.8799, 0.9217], ["O", 0.4583, 0.5621, 0.62], ["O", 0.3402, 0.7545, 0.5776], ["O", 0.07, 0.0662, 0.8909], ["O", 0.2993, 0.981, 0.9562], ["O", 0.0112, 0.7803, 0.8795], ["O", 0.5337, 0.9054, 0.5839], ["N", 0.8716, 0.3386, 0.4537], ["Ti", 0.9824, 0.8108, 0.5092], ["Ti", 0.2361, 0.4709, 0.8961], ["Ti", 0.567, 0.4364, 0.6489], ["Ti", 0.1261, 0.6859, 0.9231], ["O", 0.6003, 0.0482, 0.8172], ["O", 0.9688, 0.746, 0.6432], ["O", 0.9023, 0.0919, 0.8224], ["N", 0.1562, 0.7582, 0.4946], ["O", 0.8856, 0.7903, 0.4646], ["O", 0.5641, 0.4381, 0.5067], ["O", 0.7446, 0.6096, 0.7735], ["O", 0.7951, 0.6394, 0.8606], ["O", 0.7712, 0.749, 0.7028], ["N", 0.1997, 0.3029, 0.8984], ["O", 0.268, 0.1484, 0.5992], ["Ti", 0.0375, 0.2638, 0.6039], ["O", 0.502, 0.9997, 0.9028], ["O", 0.9455, 0.2905, 0.8807], ["Ti", 0.7098, 0.2559, 0.7284], ["O", 0.7093, 0.7405, 0.6146], ["Ti", 0.912, 0.0253, 0.5495], ["O", 0.7566, 0.4004, 0.8403], ["N", 0.8887, 0.2945, 0.6203], ["N", 0.1082, 0.1859, 0.6619], ["N", 0.5677, 0.1704, 0.7346], ["O", 0.1785, 0.4808, 0.7508], ["Ti", 0.2199, 0.6417, 0.7339], ["N", 0.715, 0.1779, 0.883], ["N", 0.1131, 0.1887, 0.4684], ["O", 0.9952, 0.4553, 0.6803], ["O", 0.2985, 0.2871, 0.7059], ["Ti", 0.4156, 0.6457, 0.675], ["N", 0.3757, 0.0311, 0.7148], ["O", 0.7647, 0.2327, 0.7825], ["N", 0.6509, 0.175, 0.47], ["O", 0.7003, 0.0459, 0.9687], ["O", 0.8434, 0.8636, 0.8161], ["Ti", 0.9757, 0.9703, 0.7906], ["O", 0.6857, 0.6404, 0.4678], ["O", 0.2632, 0.9365, 0.6449], ["O", 0.5303, 0.165, 0.5626], ["N", 0.3392, 0.3475, 0.4713], ["Ti", 0.1563, 0.3385, 0.6844], ["N", 0.034, 0.4706, 0.4883], ["N", 0.4906, 0.7821, 0.6518], ["O", 0.0287, 0.9821, 0.6723], ["Y", 0.5955, 0.2641, 0.8206], ["O", 0.6118, 0.3911, 0.7641], ["Ti", 0.4979, 0.746, 0.5915], ["Ti", 0.6127, 0.1028, 0.9257], ["Ti", 0.2734, 0.2066, 0.8542], ["O", 0.8966, 0.5484, 0.6091], ["O", 0.8812, 0.1891, 0.5245], ["Ti", 0.8608, 0.4267, 0.6494], ["O", 0.3675, 0.3837, 0.9803], ["N", 0.2188, 0.5517, 0.9482], ["O", 0.2408, 0.6826, 0.8015], ["Ti", 0.5812, 0.013, 0.5462], ["Y", 0.0896, 0.5827, 0.6361], ["N", 0.2925, 0.0305, 0.8568], ["Ti", 0.0697, 0.2042, 0.9216], ["Ti", 0.538, 0.9936, 0.752], ["N", 0.5348, 0.5526, 0.6984], ["O", 0.0177, 0.7089, 0.9612], ["O", 0.65, 0.8574, 0.7667], ["O", 0.2221, 0.8152, 0.9068], ["Y", 0.2327, 0.3977, 0.5296], ["O", 0.3814, 0.3566, 0.5718], ["N", 0.9291, 0.2471, 0.9574], ["O", 0.1224, 0.5828, 0.8733], ["O", 0.0731, 0.0463, 0.7517], ["Ti", 0.8228, 0.301, 0.92], ["Ti", 0.7081, 0.578, 0.5192], ["O", 0.7386, 0.0342, 0.5503], ["O", 0.0339, 0.0887, 0.5885], ["Ti", 0.8737, 0.2855, 0.826], ["Ti", 0.4126, 0.2187, 0.6002], ["Ti", 0.3878, 0.6651, 0.8324], ["O", 0.8008, 0.4412, 0.5318], ["N", 0.4241, 0.8049, 0.8621], ["Ti", 0.102, 0.3628, 0.7769], ["N", 0.417, 0.9283, 0.7842], ["O", 0.855, 0.6576, 0.5373], ["Ti", 0.8446, 0.7951, 0.87], ["Ti", 0.9859, 0.2832, 0.4958], ["O", 0.8668, 0.8818, 0.987], ["O", 0.6144, 0.4117, 0.5933], ["N", 0.6297, 0.6187, 0.9752], ["O", 0.0541, 0.2757, 0.7314], ["Ti", 0.152, 0.0501, 0.6296], ["N", 0.956, 0.4084, 0.8025], ["O", 0.3533, 0.7348, 0.7242], ["O", 0.1838, 0.2578, 0.8092], ["N", 0.9912, 0.9781, 0.4997], ["O", 0.4617, 0.0987, 0.6452], ["Ti", 0.4479, 0.9597, 0.8396], ["O", 0.1543, 0.3851, 0.6284], ["N", 0.5796, 0.6386, 0.552], ["O", 0.4933, 0.608, 0.7932], ["N", 0.1273, 0.1405, 0.9764], ["O", 0.9677, 0.6509, 0.8014], ["O", 0.7975, 0.9271, 0.6544], ["N", 0.9263, 0.8599, 0.565], ["O", 0.4191, 0.2553, 0.8447], ["Ti", 0.9996, 0.1294, 0.7057], ["Ti", 0.1589, 0.9446, 0.8713], ["N", 0.1133, 0.5946, 0.565], ["Ti", 0.4202, 0.9496, 0.664], ["O", 0.4687, 0.3113, 0.6514], ["Ti", 0.6704, 0.8248, 0.6659], ["Ti", 0.8347, 0.54, 0.8177], ["Ti", 0.7527, 0.0331, 0.8484], ["O", 0.7692, 0.4326, 0.9498], ["Y", 0.2397, 0.91, 0.7519], ["Ti", 0.8602, 0.7257, 0.5941], ["Ti", 0.9706, 0.5006, 0.542], ["Ti", 0.4275, 0.1844, 0.6983], ["O", 0.8416, 0.1672, 0.7073], ["O", 0.5805, 0.9376, 0.6961], ["O", 0.5171, 0.9754, 0.4955], ["N", 0.0453, 0.346, 0.5519], ["O", 0.3442, 0.5567, 0.5283], ["O", 0.5346, 0.223, 0.951], ["Ti", 0.2382, 0.6764, 0.5414], ["O", 0.9024, 0.8919, 0.7422], ["Ti", 0.5913, 0.5443, 0.7544]]}, "definitions": "The barrier for holes is the channel's valence edge less the insulator's, and that for electrons is the insulator's conduction edge less the channel's. By our own rule, the glass's valence edge passes over one filled level for every 20 anions, which in oxides usually puts it 0.2 to 0.7 eV under the highest, and with nitrogen can put it further. Its conduction edge passes over up to as many empty levels that are spread over fewer than ten atoms.", "run_times": ["r²SCAN and HSE06 on the channel's crystal in our DFT code (8 atoms): 227 s on 16 vCPUs (AMD EPYC).", "melt, quench and vibrations of the glass with PET-MAD, 6 runs (108 atoms): 2,085 to 2,229 s each on 4 vCPUs (AMD EPYC).", "r²SCAN relaxation of the glass in our DFT code, 6 runs (108 atoms): 221 to 739 s each on 16 vCPUs (Intel Xeon).", "levels of the glass in our DFT code, once with HSE06 and twice with dielectric-dependent PBE0, 6 runs (108 atoms): 300 to 381 s each on 16 vCPUs (AMD EPYC, Intel Xeon).", "melt and quench of the insulator on the channel with PET-MAD, 10 runs (234 atoms): 623 to 1,504 s each on 16 vCPUs (AMD EPYC, Intel Xeon).", "r²SCAN relaxation of the stack in our DFT code, 10 runs (234 atoms): 295 to 646 s each on 16 vCPUs (Intel Xeon)."]}